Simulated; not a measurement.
{"formula": "WNi3Rh2", "space_group": "Cmmm", "property": "magnetic ground state among collinear orders", "method": {"name": "r²SCAN", "program": "dft", "known_error": "On metals of V to Ni other than oxides and halides in our tests, it told rightly whether a magnet has a net moment or is an antiferromagnet in 82 of 96, made strong magnets' net moments 14% too large on average, and gave moments to 13 of 22 that have no magnetic order. Its competing phases and elements may have used any of our builds. Put on one zero, their energies agreed within 0.13 meV per atom in nine of ten, but about one magnetic run in fifty ended in another state."}, "notes": ["The moments are spins alone, and a site's is that within a sphere whose radius is about 0.4 of its atom's shortest bond.", "A label such as Ni1 counts that element's sites, in the structure's order.", "The values with spin–orbit coupling rest on a further run, with no atom moved and the spins started along c. All the others leave it out.", "Moments that are too large can reverse the polarisation's sign, as they do in iron.", "In our tests r²SCAN made most magnetic metals' net moments too large, a few by over half. A weak moment can be several times too large, and even a large one may not be real."], "caution": "Some of these results are doubtful; see the notes after them.", "values": {"magnetic_order": "ferromagnetic", "kind_of_order_is_decided_in_this_method": false, "net_moment_μB_per_formula_unit": 0.35, "magnetisation_T": 0.054, "site_moments_μB": {"Ni1": 0.17, "Ni2": 0.04, "Rh": 0.07}, "spin_polarisation_at_fermi_level_percent": -9, "with_spin_orbit": {"sizes_of_spin_moments_μB": {"Ni": 0.16}, "net_spin_moment_μB_per_formula_unit": 0.62}, "without_it_on_the_same_k_points": {"sizes_of_spin_moments_μB": {"Ni": 0.16}, "net_spin_moment_μB_per_formula_unit": 0.64}, "list_of_orders": [{"order": "no moments", "energy_meV_per_magnetic_atom": -0.1}, {"order": "parallel spins", "energy_meV_per_magnetic_atom": 0}]}, "structure": {"cell": {"a": 3.679, "b": 11, "c": 3.692}, "sites": [["W", "2a", 0, 0, 0], ["Ni", "2c", 0.5, 0, 0.5], ["Ni", "4j", 0, 0.1654, 0.5], ["Rh", "4i", 0, 0.3398, 0]], "relaxed_in": "r²SCAN", "starting_structure": "a calculated one from the Alexandria database"}, "ground_state": {"method": "r²SCAN", "program": "dft", "energy_above_hull_meV_per_atom": 82}, "notes_on_the_results": {"notes": ["By their coarse meshes of k-points, the list's energies can be several meV off.", "The polarisation is averaged over about 0.1 eV, and is negative since it favours the minority spin.", "The magnetic order is undecided, since the lowest states are too close to rank with confidence. One of them has no moments, and the values are for another. DFT often gives a metal weak moments that the real one lacks, so this one's may not be real.", "This is the lowest state found from seven collinear starts. The list's distances and energies, per magnetic atom, are from rougher runs with fewer k-points, on the structure relaxed from parallel spins. With the two compared states relaxed and with the full k-points, the best other state lies 1.4 meV per magnetic atom higher. The atoms that count as magnetic here are 1/3 of the Ni.", "Its states at the Fermi level have no value with spin–orbit coupling, since the ground state and the further runs with it and without it don't all have the same net moment, which may or may not be the coupling's doing."]}}